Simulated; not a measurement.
{"step": "Ta(HCl)NCl2* → TaNCl2* + HCl*", "face": "ε-TaN(10-11)", "about": "Part of a network of reactions for the thermal atomic layer deposition of TaN on itself. The slab was cut from the crystal at rev-vdW-DF2's lattice (a = 5.210, c = 2.913 Å), and is 9.2 Å thick, with its lowest 58% of atoms held and N outermost. In rev-vdW-DF2 it had the lowest surface energy of 12 endings with the film's own formula, of 4 low-index faces that aren't polar, each in its smallest cell. In rev-vdW-DF2's tests of this slab with Cl, CO and an adatom, a finer k-mesh than the energies' moved an energy of adsorption by up to 0.02 eV (0.7%), a wider cell (where the site was the same) by 0.006 eV (0.3%), and more held layers by 0.03 eV (1.1%), where the percentages are of those energies' mean size. Vibrations are taken on a rigid slab, so by the reduced mass the stretch of a bond to one of its N, other than H's, can be a quarter or more too low. The film is taken to be this form of the crystal, though it may grow in another, or be amorphous.", "method": "Plane-wave PAW DFT in our DFT code. rev-vdW-DF2 made the structures and vibrations, from starts that learned potentials proposed, and r²SCAN+rVV10, optB88-vdW and RPBE are single points on those structures. optB88-vdW is close kin to rev-vdW-DF2, so their agreement shows little, and RPBE has no dispersion, so it binds large fragments too weakly. A star marks what is adsorbed. Each fragment is alone in its cell on a clean face, where a film that grows is crowded and rough. Energies are electronic, with no zero-point energy unless they say so. The slab is Ta48N48, with its lowest 56 atoms held, in a cell of 1.12 nm² by 27.5 Å, with a dipole correction. Its k-mesh is 2×2 shifted for structures and 3×3 shifted for energies, which are extrapolated from a Gaussian smearing of 0.2 eV. Each energy had a search for lower electronic states. rev-vdW-DF2's also tested for a magnet, and the other methods have spin only where it found one. Wavenumbers are with the slab held still, so by the reduced mass the stretch of a bond to one of its atoms is too low, by up to about half where that atom is much the lighter. Reactants and products are each at their lowest found, and apart, from runs that aren't among those timed here. Atoms count as bonded within 1.22 times the sum of their covalent radii plus 0.1 Å, and hollows of different stacking aren't told apart.", "search": "The learned potential PET-MAD began 18 scans and 40 guesses with the bonds half made, and refined the lowest, which it also tried at 24 other places. Another learned potential climbed from 32 copies of the lowest tops. DFT tried 3 of the lowest paths, and a lower one may exist. Moves between sites and conformers are taken to be faster than the step. One calculator jumped between all these structures, which is the likely cause of any warning on its trajectory's energy.", "known_errors": ["Against 15 barriers of small molecules on Ru, Rh, Ir and NiAl, derived from measurements (three are those of functionals that match molecular beams, one of them RPBE), the mean absolute error was 0.41 eV (46% of the mean size) in rev-vdW-DF2, 0.50 (55%) in r²SCAN+rVV10, 0.35 (39%) in optB88-vdW and 0.16 (18%) in RPBE. On average rev-vdW-DF2 put the 7 from the gas 0.56 eV (77%) too low, the 5 splittings on the surface 0.29 eV (31%) too low and the 3 recombinations 0.28 eV (22%) too high. In rev-vdW-DF2, 29 differences between them of over 0.2 eV (0.87 on average) were 58% off, and 86% had the right sign. So rev-vdW-DF2 missed our pass mark (0.2 eV and 25%, with differences under 50% off and 85% right in sign). RPBE met it. Trends between faces are barely tested. No measured case had a halogen, a precursor or a large ligand, or was on Mo or a silicide.", "In all 26 whole reactions that were checked against tabulated enthalpies (of metal halides, carbonyls and RuO₄), all four methods put the way from the gaseous precursor to the film too far uphill, by a mean 1.6 to 1.9 eV a molecule (47% to 57% of the mean size). Their spread doesn't show this error, and how it's shared among the steps is unknown.", "A random 162 steps were searched again on PET-MAD alone, about three times as hard and from another seed. In rev-vdW-DF2 its top was over 0.1 eV lower (about 14% of a typical barrier) in 24, and that much higher in 11. Only 10 of the lower ones were converged saddles that lead to the products, and those were at most 0.5 eV lower.", "As a test of the program alone, VASP made r²SCAN+rVV10 single points on the same structures for 1099 steps of smaller fragments without spin. Its barriers differed from our DFT code's by a mean 0.004 eV (0.6% of their mean size), and by at most 0.03."], "outcome": "In DFT a rough band between a minimum of the reactants and one of the products showed no saddle above both, so the top is the highest minimum on it.", "top_above_the_reactants_eV": {"rev-vdW-DF2": 0.0, "r²SCAN+rVV10": 0.0, "optB88-vdW": 0.0, "RPBE": 0.01, "range": "0.01 eV, of values near zero (0.00 eV without RPBE)"}, "rates": {"about": "By transition-state theory, at kT/h over the highest in free energy of the top and the two sides, with no tunnelling, diffusion or count of equivalent paths. Where two fragments meet, a constant is per site, and is to be multiplied by both coverages. The adsorbate's atoms vibrate harmonically on a rigid slab, with imaginary modes and those under 50 cm⁻¹ raised to that, which understates the entropy of what is loosely bound.", "°C": [200, 300, 400], "forward": {"rev-vdW-DF2_zero_point_change_to_the_top_eV": 0.0, "rev-vdW-DF2_prefactor_over_the_top_at_300_°C_per_s": "1.1e+13", "log10_rate_constant_per_s": {"rev-vdW-DF2": [12.9, 13.0, 13.1], "r²SCAN+rVV10": [12.9, 13.0, 13.1], "optB88-vdW": [12.9, 13.0, 13.1], "RPBE": [12.8, 12.9, 13.0], "range": [0.1, 0.1, 0.1], "range_without_RPBE": [0.0, 0.0, 0.0]}}}, "in_rev-vdW-DF2": {"apart": {"Ta(HCl)NCl2*": "Ta to 2 N and 4 Ta; Cl to 1 Ta; N to 2 Ta", "TaNCl2*": "Ta to 1 N and 4 Ta; Cl to 1 Ta; N to 2 Ta"}, "along_the_path": {"before": {"eV_against_the_top_on_the_structures_mesh": 0.0, "parting_Ta1–Cl2_Å": 3.01, "bonded": "Ta to 2 N and 4 Ta; Cl to 1 Ta; N to 2 Ta"}, "top": {"eV_against_the_top_on_the_structures_mesh": 0.0, "parting_Ta1–Cl2_Å": 3.01, "bonded": "Ta to 2 N and 4 Ta; Cl to 1 Ta; N to 2 Ta"}, "after": {"eV_against_the_top_on_the_structures_mesh": -0.54, "parting_Ta1–Cl2_Å": 5.19, "bonded": "Ta to 2 N and 4 Ta; Cl to 1 Ta (×2); N to 2 Ta"}}, "at_the_top": {"bonds_to_the_slab_Å": {"Ta1–N(s)": [2.02, 2.23], "Ta1–Ta(s)": [2.73, 3.37, 3.39, 3.45], "Cl4–Ta(s)": [2.5], "N6–Ta(s)": [2.05, 2.13]}, "own_bonds_Å": {"Ta1–Cl2": 3.01, "Cl2–H3": 1.3, "Ta1–Cl4": 2.53, "Ta1–Cl5": 2.36, "Ta1–N6": 1.96}, "bader_charge_e": -0.56, "bader_charges_e": {"Ta1": 2.12, "Cl2": -0.28, "H3": 0.3, "Cl4": -0.64, "Cl5": -0.62, "N6": -1.43}, "work_function_eV": {"clean": 4.28, "with_it": 4.44}, "d_band_centre_of_the_bonded_atoms_when_clean_eV": 0.92, "largest_move_of_a_slab_atom_Å": 0.14, "wavenumbers_cm-1": "34 45 62 74 99 107 118 134 173 194 231 275 326 337 379 507 702 2753", "structure_Å": "Ta1 0.00 0.00 1.17; Cl2 -0.03 2.38 3.00; H3 0.03 1.60 4.04; Cl4 2.38 0.26 1.97; Cl5 -0.61 -1.00 3.22; N6 -1.51 1.09 0.55; Ta(s) -1.22 0.03 -1.28; Ta(s) 0.79 -2.58 -0.88; Ta(s) 0.77 2.67 -0.89; N(s) 0.83 0.61 -0.81; Ta(s) 2.96 0.02 -0.44; N(s) -0.71 -1.57 0.10; Ta(s) -2.36 2.64 -0.49"}}, "notes": ["HCl* has no energy, as it relaxed to Cl* + H*.", "Another path has a saddle in rev-vdW-DF2, at +0.09 eV from this top."], "doubts": ["Some of these results are doubtful; see the notes after them."], "notes_on_the_results": {"doubts": ["No minimum was found for HCl on this face, so the barrier leaves out the products. With HCl as a gas they lie 0.19 eV above the reactants in rev-vdW-DF2, and 0.19 eV above this top, so freeing it takes at least that much more."]}, "run_times": ["a search for a fragment's poses with the learned potential PET-MAD (102 atoms): 752 s on 16 vCPUs (Intel Xeon).", "a search for a step's saddles with the learned potential PET-MAD (102 atoms): 768 s on 16 vCPUs (AMD EPYC).", "rev-vdW-DF2 search for a saddle and its ends in our DFT code, with the learned potential PET-MAD choosing the steps, 2 runs (102 atoms): 3,155 to 4,891 s each on 16 vCPUs (Intel Xeon).", "rev-vdW-DF2 relaxation of a slab in our DFT code (96 atoms): 72 s on 16 vCPUs (AMD EPYC).", "rev-vdW-DF2 single point on a slab in our DFT code, with a search for lower electronic states, 3 runs (96 to 102 atoms): 88 to 805 s each on 16 vCPUs (AMD EPYC, Intel Xeon).", "r²SCAN+rVV10 single point on a slab in our DFT code, with a search for lower electronic states, 2 runs (96 to 102 atoms): 267 to 280 s each on 16 vCPUs (AMD EPYC).", "optB88-vdW single point on a slab in our DFT code, with a search for lower electronic states, 2 runs (96 to 102 atoms): 107 to 127 s each on 16 vCPUs (AMD EPYC, Intel Xeon).", "RPBE single point on a slab in our DFT code, with a search for lower electronic states, 2 runs (96 to 102 atoms): 97 to 103 s each on 16 vCPUs (AMD EPYC, Intel Xeon).", "searches for saddles and their ends with a learned potential, and not DFT (102 atoms): 38 s on one shared H100.", "rev-vdW-DF2 force constants of an adsorbate by finite differences in our DFT code (102 atoms): 1,063 s on 16 vCPUs (AMD EPYC)."]}